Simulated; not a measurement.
{"formula": "CrMnIrGe", "space_group": "F-43m", "property": "magnetic moments under pressure", "method": {"name": "r²SCAN, from cells of slightly less and more volume with the shape and atoms relaxed, at 0 K", "program": "dft", "known_error": "In our tests of r²SCAN on three strongly magnetic metals, the net moment's fall with pressure was within 12% of the measured one in two of them, but three times too small in YFe₂, and in 29 crystals whose d ln m/d ln V was 1 or more, another meta-GGA found no magnetic order in half, and typically differed by a factor of two in the rest."}, "notes": ["r²SCAN can give V, Cr or Mn moments that are too large, or that the real metal lacks, and may then make it far too soft. In one test, on ten metals in which a third or more of the atoms were of those elements and had at least 1 μB, three bulk moduli were 24 to 43% below the measured ones, and the rest within 18%.", "The values leave out spin–orbit coupling.", "The remaining notes are on the crystal's structure and ground state.", "r²SCAN puts the magnetic metals Cr, Fe and Co too low in energy beside many of their compounds, so one that has been made can seem unstable, most of all where that element is among its competing phases.", "r²SCAN can give a metal moments that are too large, or that the real one lacks, and can choose the wrong order."], "caution": "Some of these results are doubtful; see the notes after them.", "structure": {"cell": {"a": 6.027}, "sites": [["Cr", "4a", 0, 0, 0], ["Mn", "4c", 0.25, 0.25, 0.25], ["Ir", "4b", 0.5, 0.5, 0.5], ["Ge", "4d", 0.75, 0.75, 0.75]], "relaxed_in": "r²SCAN", "starting_structure": "a calculated one from the Open Quantum Materials Database"}, "values": {"log_moment_slope_with_log_volume": 1.93, "hydrostatic_bulk_modulus_GPa": 135}, "ground_state": {"method": "r²SCAN", "program": "dft", "energy_above_hull_meV_per_atom": 40, "magnetic_order": "ferrimagnetic"}, "notes_on_the_results": {"notes": ["With 2% less and more volume (steps of 0.02 in ln V), and the shape and atoms relaxed, in the same magnetic order, the pressure changes by +2.80 and −2.60 GPa, which is a bulk modulus of 135 GPa.", "The integral of the spin density's size, which is 1.78 μB per atom, changes by −4.09% when squeezed and by +3.63% when stretched, so d ln m/d ln V is 1.93. The net moment changes by +0.104 and −0.092 μB per formula unit.", "In this method a strain lowers the structure's energy, so it is mechanically unstable, and these results are for it with its symmetry kept.", "The remaining notes are on the crystal's structure and ground state.", "Spin–orbit coupling takes the ground state's density of states at the Fermi level from 0.53 to 0.41 per eV per atom."]}, "run_times": {"this_property": ["r²SCAN relaxation in a fixed cell, 3 runs (4 atoms, 16×16×16 k-mesh, spin-polarised, 1 step): 9 to 14 s each on 16 vCPUs, summing to 32 s."]}}